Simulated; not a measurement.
{"material": "Hf0.5Zr0.5O2 with Ge on 6.25% of the cation sites, as a (111) film at -1% biaxial strain", "series": ["Hf0.5Zr0.5O2 with 2 X on cation sites, in a cell of 32 formula units, as a (111) film at -1% strain: the element X changes", "Hf0.5Zr0.5O2 with 2 Ge on cation sites, in a cell of 32 formula units, as a (111) film: the strain changes", "Fluorite oxides with 2 Ge on cation sites, in a cell of 32 formula units, as a (111) film at -1% strain: the host changes"], "method": "Plane-wave PAW DFT in our DFT code, with static nuclei, in a neutral periodic cell of 32 formula units, Hf15Zr15Ge2O64. Structures were searched with the learned potential PET-MAD, which also proposed the steps, and relaxed on r²SCAN+rVV10's forces at the k-point (¼, ¼, ¼). Values in r²SCAN, PBEsol and LDA are each relaxed again in that functional, on its own lattice, and HSE06's are single points on the r²SCAN+rVV10 structures. Energies, gaps and charges are taken on four k-points that include Γ, after a search for lower electronic states, which also tries spin in the main method, and in the others if the gap is narrow. A gap is between the last filled and the first empty level there, a defect's included. The smooth cutoff is centred at 570 eV, or 510 eV in HSE06. The film is a bulk cell with no surfaces, whose plane is held at this strain from the same composition's stress-free polar phase (positive is tensile). It can stretch and shear out of that plane. The polar phase's long axis is a, its polar and spacer layers alternate along b, and its polar axis is c. Space groups are those of the pure oxides. The starting state was tested for a plateau by relaxing its atoms further, towards 0.001 eV/Å, and then its cell if they moved, and any fall of over 0.5 meV per formula unit was kept. The reversed states and any minimum on a route weren't tested so. The cations are in one fixed quasi-random arrangement. Coordinations are Hoppe's effective ones, with their weighted bond lengths. The dopants' and vacancies' sites aren't searched again in the reversed state, so it can differ in energy. Uniform reversal is a climbing elastic band on which the rows of anions along c are held in step, as is the ions' net shift along a and b. The atoms are otherwise free. A barrier is its top over the starting state. That top wasn't tested for a second unstable direction, so a lower way may lie beside it. The polarisation is half the charge that a reversal moves along c, by Berry phases. Those phases, and the images' and the reversed state's energies, are at (¼, ¼, ¼). The steepest slope is the field along c at which the band's own path would run downhill throughout. Nothing is relaxed in a field, so it only estimates the intrinsic coercive field. Real films switch by nuclei and moving walls, at lower fields. The free path holds no atoms, and its barrier depends on the cell's size. It was searched with PET-MAD, on which its way between the saddles rests. The other methods have only the saddle that is highest in the main one.", "known_errors": ["The checks against measurements give mean differences, for r²SCAN+rVV10 unless another method is named. Our marks were set beforehand. A value's is in brackets, and changes between compositions or stresses have to be within 50% of their size, with 80% going the right way.", "The polarisation by the tetragonal route, against spontaneous ones inferred from Y-doped HfO2 films: 12% off on 3 values (mark 20%). This met our marks.", "That polarisation, against √3 times the remanent one of (111) HfO2 films with Ce, Y or Zr: 2.1 times as large on 5 values (mark 20%); the changes are 46% off; 2 of 2 go the right way. This missed our marks. A remanent value counts only the part of a film that is polar and switches.", "The steepest slope of a uniform reversal's energy against its polarisation, on the route where it's least, against the coercive fields along c of (111) HfO2 films with Ce, Y or Zr: 7.7 times as large on 5 values (mark 50%). This missed our marks. Films switch by nuclei and moving walls.", "Barriers have no measured values. Other dopants weren't checked, nor the effects of vacancies or strain.", "VASP's r²SCAN+rVV10 differs by 4% on 22 barriers (of 74 meV per formula unit on average).", "In undoped crystals, on 24 barriers (of 106 meV per formula unit on average), the differences from the RPA are 5% for r²SCAN+rVV10, 7% for r²SCAN, 5% for PBEsol, 9% for LDA and 12% for HSE06.", "The free path is searched twice, the second time harder, and the lower sound one is kept. ", "Our DFT code warns that the Berry phases' mesh is coarse, but 2×2×4 k-points changed 15 polarisations by 0.3% at most.", "Another quasi-random arrangement of the dopants changed 48 uniform barriers by 11% on average, and 37 meV per formula unit at most."], "doubts": ["Some of these results are doubtful; see the notes after them."], "starting_state": {"r²SCAN+rVV10": {"a_b_c_A": [5.261, 4.993, 5.03], "angles_deg": [89.4, 89.3, 89.3], "volume_per_cation_site_A3": 33.03, "by_element": {"Ge": {"coordination": 5.5, "bond_A": 1.911, "bader_charge_e": 2.52}, "Hf": {"coordination": 6.5, "bond_A": 2.114, "bader_charge_e": 2.73}, "Zr": {"coordination": 6.6, "bond_A": 2.131, "bader_charge_e": 2.69}, "O": {"coordination": 3.2, "bond_A": 2.104, "bader_charge_e": -1.35}}, "mean_anion_shifts_from_fluorite_A": {"tetragonal_along_a": 0.38, "polar_along_c": 0.25, "antipolar_along_c": 0.273}, "mean_stress_in_the_plane_GPa": -4.2}, "gap_eV": {"r²SCAN+rVV10": 4.42, "HSE06": 5.57}}, "uniform_reversal": {"by the tetragonal structure": {"motion": "The threefold oxygens go back through their fluorite sites, and the same layers end polar.", "barrier_meV_per_formula_unit": {"r²SCAN+rVV10": 30.6, "r²SCAN": 28.5, "PBEsol": 31.0, "LDA": 30.3, "HSE06": 24.5}, "polarisation_uC_per_cm2": {"r²SCAN+rVV10": 46.9, "r²SCAN": 44.0, "PBEsol": 48.1, "LDA": 51.1}, "steepest_slope_as_a_field_there_and_back_MV_per_cm": {"r²SCAN+rVV10": [8.1, 9.1], "r²SCAN": [7.2, 8.3], "PBEsol": [7.1, 9.4], "LDA": [8.9, 9.5]}, "reversed_state's_energy_meV_per_formula_unit": {"r²SCAN+rVV10": 4.6, "PBEsol": 3.6, "LDA": 3.7}, "r²SCAN+rVV10": {"tetragonal_minimum": "a distorted one, in which only 60% of the Hf and Zr that could have eight bonds keep them", "note": "A structure on the way lies below both polar states, so they're only metastable against it.", "polarisation_normal_to_the_film_uC_per_cm2": 27.7, "anions'_mean_travel_against_the_cations_A": 0.499, "effective_charge_of_an_anion_over_that_travel_e": -1.94, "images": {"charge_switched_uC_per_cm2": [0.0, 6.2, 12.1, 18.2, 26.0, 33.6, 40.0, 50.9, 61.9, 72.2, 80.4, 87.5, 93.8], "energy_meV_per_formula_unit": [0.0, 4.7, 12.6, 16.0, 10.7, 0.4, -4.7, 3.5, 21.3, 31.0, 24.6, 11.7, 4.6], "largest_force_left_eV_per_A": 0.04}}, "top": {"r²SCAN+rVV10": {"a_b_c_A": [5.262, 5.032, 5.045], "angles_deg": [88.8, 89.1, 88.9], "volume_per_cation_site_A3": 33.38, "by_element": {"Ge": {"coordination": 4.3, "bond_A": 1.834, "bader_charge_e": 2.5}, "Hf": {"coordination": 6.2, "bond_A": 2.112, "bader_charge_e": 2.73}, "Zr": {"coordination": 6.2, "bond_A": 2.122, "bader_charge_e": 2.69}, "O": {"coordination": 3.0, "bond_A": 2.09, "bader_charge_e": -1.35}}, "mean_anion_shifts_from_fluorite_A": {"tetragonal_along_a": 0.346, "polar_along_c": -0.131, "antipolar_along_c": -0.125}, "mean_stress_in_the_plane_GPa": -2.3}, "gap_eV": {"r²SCAN+rVV10": 4.63, "HSE06": 5.78}}}, "with the layers changing roles": {"motion": "The spacer layers turn polar as the polar ones turn into spacers. Halfway is the Pbcn structure, or the tetragonal one where the antipolar shift vanishes.", "barrier_meV_per_formula_unit": {"r²SCAN+rVV10": 30.0, "r²SCAN": 28.5, "PBEsol": 30.3, "LDA": 29.6, "HSE06": 26.4}, "polarisation_uC_per_cm2": {"r²SCAN+rVV10": 46.7, "r²SCAN": 43.5, "PBEsol": 47.9, "LDA": 51.1}, "steepest_slope_as_a_field_there_and_back_MV_per_cm": {"r²SCAN+rVV10": [8.6, 9.1], "r²SCAN": [8.1, 8.8], "PBEsol": [8.6, 8.9], "LDA": [8.8, 8.8]}, "reversed_state's_energy_meV_per_formula_unit": {"r²SCAN+rVV10": -0.1, "r²SCAN": -0.2, "PBEsol": -0.3, "LDA": -0.1}, "antipolar_shift_near_halfway_A": {"r²SCAN+rVV10": 0.01, "r²SCAN": 0.01, "PBEsol": 0.01, "LDA": 0.02}, "r²SCAN+rVV10": {"polarisation_normal_to_the_film_uC_per_cm2": 27.6, "anions'_mean_travel_against_the_cations_A": 0.498, "effective_charge_of_an_anion_over_that_travel_e": -1.93, "images": {"charge_switched_uC_per_cm2": [0.0, 5.9, 11.8, 18.0, 24.9, 31.8, 39.6, 49.4, 57.6, 67.3, 71.3, 78.1, 84.2, 90.0, 93.3], "energy_meV_per_formula_unit": [0.0, 4.7, 14.8, 24.3, 28.4, 25.4, 19.0, 17.1, 23.8, 30.1, 28.6, 20.6, 9.4, 1.2, -0.1], "largest_force_left_eV_per_A": 0.08}}, "top": {"r²SCAN+rVV10": {"a_b_c_A": [5.253, 5.028, 5.04], "angles_deg": [88.9, 89.3, 89.0], "volume_per_cation_site_A3": 33.26, "by_element": {"Ge": {"bond_A": 1.85, "bader_charge_e": 2.51}, "Hf": {"coordination": 6.1, "bond_A": 2.106, "bader_charge_e": 2.73}, "Zr": {"coordination": 6.3, "bond_A": 2.126, "bader_charge_e": 2.69}, "O": {"coordination": 3.0, "bond_A": 2.092, "bader_charge_e": -1.35}}, "mean_anion_shifts_from_fluorite_A": {"tetragonal_along_a": 0.334, "polar_along_c": -0.103, "antipolar_along_c": 0.101}, "mean_stress_in_the_plane_GPa": -2.5}, "gap_eV": {"r²SCAN+rVV10": 4.65, "HSE06": 5.8}}}, "across the cation planes": {"motion": "The threefold oxygens go on through a plane of cations, by the Pbcm structure. That moves charge the opposite way to the other two routes.", "barrier_meV_per_formula_unit": {"r²SCAN+rVV10": 148.9, "r²SCAN": 167.3, "PBEsol": 148.4, "LDA": 140.6, "HSE06": 184.3}, "polarisation_uC_per_cm2": {"r²SCAN+rVV10": 75.9, "r²SCAN": 78.1, "PBEsol": 75.0, "LDA": 74.1}, "steepest_slope_as_a_field_there_and_back_MV_per_cm": {"r²SCAN+rVV10": [17.5, 17.9], "r²SCAN": [18.7, 19.2], "PBEsol": [16.9, 17.3], "LDA": [16.7, 17.0]}, "reversed_state's_energy_meV_per_formula_unit": {"r²SCAN+rVV10": -4.1, "r²SCAN": -4.1, "LDA": -4.2}, "r²SCAN+rVV10": {"polarisation_normal_to_the_film_uC_per_cm2": 44.9, "anions'_mean_travel_against_the_cations_A": 0.767, "effective_charge_of_an_anion_over_that_travel_e": -2.04, "images": {"charge_switched_uC_per_cm2": [0.0, 8.3, 19.6, 35.4, 54.8, 75.5, 96.9, 116.1, 132.0, 143.5, 151.9], "energy_meV_per_formula_unit": [0.0, 8.7, 43.3, 87.9, 128.4, 148.9, 127.9, 87.1, 41.0, 4.7, -4.1], "largest_force_left_eV_per_A": 0.04}}, "top": {"r²SCAN+rVV10": {"a_b_c_A": [5.247, 4.956, 4.973], "angles_deg": [90.5, 90.0, 89.9], "volume_per_cation_site_A3": 32.32, "by_element": {"Ge": {"coordination": 5.6, "bond_A": 1.943, "bader_charge_e": 2.48}, "Hf": {"coordination": 6.2, "bond_A": 2.114, "bader_charge_e": 2.72}, "Zr": {"coordination": 6.2, "bond_A": 2.127, "bader_charge_e": 2.68}, "O": {"coordination": 3.0, "bond_A": 2.092, "bader_charge_e": -1.34}}, "mean_anion_shifts_from_fluorite_A": {"tetragonal_along_a": 0.365, "polar_along_c": 0.623, "antipolar_along_c": 0.623}, "mean_stress_in_the_plane_GPa": -0.3}, "gap_eV": {"r²SCAN+rVV10": 4.15, "HSE06": 5.26}}}}, "easiest_uniform_route": {"r²SCAN+rVV10": "with the layers changing roles or by the tetragonal structure (within 2 meV)", "r²SCAN": "by the tetragonal structure or with the layers changing roles (within 2 meV)", "PBEsol": "with the layers changing roles or by the tetragonal structure (within 2 meV)", "LDA": "with the layers changing roles or by the tetragonal structure (within 2 meV)", "HSE06": "by the tetragonal structure or with the layers changing roles (within 2 meV)"}, "lowest_free_path_found": {"search": "PET-MAD relaxed 14 paths, towards 3 reversed states. The one that was kept, by its r²SCAN+rVV10 top, began as the route with the layers changing roles, taken as a moving front. It has 4 high summits in PET-MAD, of which r²SCAN+rVV10 refined 1.", "barrier_meV_per_formula_unit": {"r²SCAN+rVV10": 12.0, "r²SCAN": 11.0, "PBEsol": 13.6, "LDA": 12.4, "HSE06": 7.2}, "PET-MAD": {"deepest_well_on_the_way_under_both_polar_states_meV_per_formula_unit": 11}, "r²SCAN+rVV10": {"barrier_eV_per_cell": 0.38, "barrier_over_the_lowest_uniform_one": 0.4, "rows_of_oxygen_at_the_top": {"under a fifth of the way": 2, "on their way": 7, "over four fifths of the way": 7}}, "top": {"r²SCAN+rVV10": {"a_b_c_A": [5.256, 5.028, 5.059], "angles_deg": [88.7, 89.0, 89.0], "volume_per_cation_site_A3": 33.41, "by_element": {"Ge": {"coordination": 4.5, "bond_A": 1.831, "bader_charge_e": 2.52}, "Hf": {"coordination": 6.2, "bond_A": 2.108, "bader_charge_e": 2.73}, "Zr": {"coordination": 6.4, "bond_A": 2.131, "bader_charge_e": 2.69}, "O": {"coordination": 3.0, "bond_A": 2.092, "bader_charge_e": -1.35}}, "mean_anion_shifts_from_fluorite_A": {"tetragonal_along_a": 0.344, "polar_along_c": -0.126, "antipolar_along_c": 0.119}, "mean_stress_in_the_plane_GPa": -1.6}, "gap_eV": {"r²SCAN+rVV10": 4.63, "HSE06": 5.78}}}, "changes": {"from": "Hf0.5Zr0.5O2 with Ge on 6.25% of the cation sites, as a (111) film at 0% biaxial strain", "the barrier to uniform reversal by the tetragonal structure, in meV per formula unit": {"r²SCAN+rVV10": -1.1, "r²SCAN": -1.4, "PBEsol": -1.3, "HSE06": -1.9, "methods_agree_on_the_sign": "too close to tell"}, "the barrier to uniform reversal with the layers changing roles, in meV per formula unit": "Not compared, as the two cases' bands pass by different structures halfway.", "the barrier to uniform reversal across the cation planes, in meV per formula unit": {"r²SCAN+rVV10": -16.1, "r²SCAN": -15.6, "PBEsol": -14.5, "LDA": -15.7, "HSE06": -15.9, "methods_agree_on_the_sign": "yes"}, "the barrier on the lowest free path found, in meV per formula unit": {"HSE06": -6.0, "methods_agree_on_the_sign": "yes", "note": "In the other case the free path's top may not be its true saddle."}, "the polarisation that reverses by the tetragonal structure, in μC/cm²": {"r²SCAN+rVV10": 2.1, "r²SCAN": 2.1, "PBEsol": 2.0, "LDA": 1.9, "methods_agree_on_the_sign": "yes"}, "the polarisation that reverses across the cation planes, in μC/cm²": {"r²SCAN+rVV10": -1.2, "r²SCAN": -1.2, "PBEsol": -1.1, "LDA": -1.0, "methods_agree_on_the_sign": "yes"}}, "r²SCAN+rVV10_structure_at_the_top_with_the_layers_changing_roles": {"cell_A": [[10.505, 0.12, 0.078], [0.055, 10.056, 0.078], [0.055, 0.12, 10.078]], "fractional_positions": {"Ge": "0.0097 0.9963 0.0135; 0.2320 0.5161 0.2767", "Hf": "0.0124 0.9975 0.5240; 0.9913 0.2545 0.7732; 0.0103 0.4977 0.5187; 0.9867 0.7545 0.2686; 0.2634 0.2597 0.5228; 0.2572 0.7512 0.5198; 0.5001 0.2507 0.2779; 0.4874 0.2589 0.7769; 0.5045 0.5045 0.0275; 0.5116 0.4915 0.5244; 0.4969 0.7466 0.2756; 0.7416 0.0051 0.7739; 0.7453 0.2498 0.0185; 0.7673 0.2525 0.5254; 0.7483 0.7538 0.0243", "Zr": "0.9903 0.2369 0.2537; 0.0015 0.4948 0.0201; 0.9951 0.7597 0.7792; 0.2403 0.0064 0.2741; 0.2473 0.0017 0.7738; 0.2574 0.2705 0.0379; 0.2422 0.4989 0.7750; 0.2589 0.7567 0.0234; 0.4988 0.0014 0.0245; 0.5026 0.9952 0.5227; 0.4929 0.7523 0.7683; 0.7424 0.9928 0.2745; 0.7524 0.4962 0.2734; 0.7460 0.5010 0.7746; 0.7648 0.7571 0.5308", "O": "0.1535 0.1280 0.1321; 0.0907 0.1216 0.3807; 0.1647 0.1104 0.6233; 0.0737 0.1000 0.8801; 0.0970 0.3727 0.1457; 0.1719 0.3920 0.3937; 0.1051 0.3620 0.6405; 0.1420 0.3623 0.8933; 0.1639 0.6198 0.1422; 0.0896 0.6208 0.3776; 0.1638 0.6077 0.6237; 0.0911 0.6136 0.8825; 0.0830 0.8850 0.1376; 0.1470 0.8720 0.3948; 0.1066 0.8642 0.6454; 0.1491 0.8661 0.8941; 0.4074 0.1544 0.1296; 0.3421 0.1296 0.3845; 0.4121 0.1374 0.6354; 0.3304 0.1448 0.8833; 0.3398 0.4134 0.1647; 0.4166 0.3614 0.4152; 0.3554 0.3836 0.6518; 0.3942 0.3872 0.9056; 0.4193 0.6597 0.1173; 0.3349 0.6233 0.3689; 0.4125 0.6381 0.6224; 0.3384 0.6387 0.8773; 0.3415 0.8983 0.1393; 0.3968 0.8706 0.3967; 0.3517 0.8807 0.6432; 0.3991 0.8859 0.8923; 0.6552 0.1139 0.1310; 0.5884 0.1037 0.3763; 0.6639 0.1117 0.6225; 0.5862 0.1206 0.8812; 0.5962 0.3692 0.1467; 0.6595 0.3615 0.3957; 0.6079 0.3662 0.6510; 0.6419 0.3755 0.8991; 0.6599 0.6102 0.1290; 0.5887 0.6011 0.3737; 0.6611 0.6146 0.6280; 0.5914 0.6194 0.8818; 0.5930 0.8702 0.1473; 0.6469 0.8580 0.3972; 0.6062 0.8709 0.6489; 0.6482 0.8764 0.8991; 0.9089 0.1058 0.1154; 0.8389 0.1361 0.3744; 0.9164 0.1390 0.6278; 0.8275 0.1547 0.8649; 0.8468 0.3622 0.1437; 0.9129 0.3781 0.3905; 0.8572 0.3860 0.6437; 0.8940 0.3890 0.8928; 0.9073 0.6216 0.1373; 0.8410 0.6354 0.3843; 0.9169 0.6396 0.6320; 0.8394 0.6476 0.8786; 0.8346 0.8549 0.1632; 0.8999 0.8837 0.4011; 0.8575 0.8867 0.6554; 0.9025 0.8967 0.9139"}}, "notes_on_the_results": {"doubts": ["On the free path HSE06 has only a point at the r²SCAN+rVV10 top, and is much lower there. Its own top may lie elsewhere on that path and be higher."]}, "run_times": ["tighter r²SCAN+rVV10 relaxations of the phases in our DFT code, 6 runs (96 atoms): 62 to 123 s each on 8 vCPUs (AMD EPYC, Intel Xeon).", "one route's r²SCAN+rVV10 relaxations and elastic bands in our DFT code, with starts and steps from PET-MAD, 4 runs (96 atoms): 471 to 2,649 s each on 8 vCPUs (AMD EPYC, Intel Xeon).", "a search for paths with PET-MAD, and its r²SCAN+rVV10 saddles in our DFT code, 2 runs (96 atoms): 794 to 1,469 s each on 16 vCPUs (AMD EPYC).", "r²SCAN+rVV10 single points in our DFT code, with a search for lower electronic states and Bader charges (96 atoms): 2,444 s on 8 vCPUs (AMD EPYC 9755).", "the phases, bands and saddle relaxed again in r²SCAN, in our DFT code, with steps from PET-MAD (96 atoms): 2,331 s on 8 vCPUs (Intel Xeon).", "tighter r²SCAN relaxations of the phases in our DFT code (96 atoms): 266 s on 8 vCPUs (Intel Xeon).", "r²SCAN single points in our DFT code, with a search for lower electronic states (96 atoms): 1,799 s on 8 vCPUs (Intel Xeon).", "the phases, bands and saddle relaxed again in PBEsol, in our DFT code, with steps from PET-MAD (96 atoms): 1,358 s on 8 vCPUs (Intel Xeon).", "tighter PBEsol relaxations of the phases in our DFT code (96 atoms): 407 s on 8 vCPUs (Intel Xeon).", "PBEsol single points in our DFT code, with a search for lower electronic states (96 atoms): 203 s on 8 vCPUs (Intel Xeon).", "the phases, bands and saddle relaxed again in LDA, in our DFT code, with steps from PET-MAD (96 atoms): 1,649 s on 8 vCPUs (Intel Xeon).", "tighter LDA relaxations of the phases in our DFT code (96 atoms): 482 s on 8 vCPUs (Intel Xeon).", "LDA single points in our DFT code, with a search for lower electronic states (96 atoms): 204 s on 8 vCPUs (Intel Xeon).", "HSE06 single points in our DFT code, with a search for lower electronic states (96 atoms): 2,184 s on 16 vCPUs (AMD EPYC).", "r²SCAN+rVV10 single points in our DFT code, with a search for lower electronic states and Berry phases (96 atoms): 3,193 s on 8 vCPUs (Intel Xeon).", "r²SCAN single points in our DFT code, with a search for lower electronic states and Berry phases (96 atoms): 6,398 s on 8 vCPUs (Intel Xeon).", "PBEsol single points in our DFT code, with a search for lower electronic states and Berry phases (96 atoms): 514 s on 8 vCPUs (Intel Xeon).", "LDA single points in our DFT code, with a search for lower electronic states and Berry phases (96 atoms): 577 s on 8 vCPUs (AMD EPYC)."]}